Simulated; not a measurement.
{"material": "amorphous Al₂Hf₂O₇ on 4H-SiC", "family": "amorphous insulators on GaN and silicon carbide", "design": {"channel": "4H-SiC", "host": "Hf", "guest": "Al", "share": 0.5, "nitrogen": 0}, "what": "one cell of amorphous Al₂Hf₂O₇", "formula": "Al20Hf20O70", "method": "Quenched from the melt with the learned potential PET-MAD, which also gave the vibrations, and relaxed with its cell in r²SCAN (our DFT code). The gap with vibrations is from one snapshot, so its difference from the gap at rest is noisy. A gap is at Γ. It passes over one filled level for every 20 anions, and up to as many empty ones that are spread over fewer than ten atoms. The optical permittivity is from r²SCAN in VASP.", "check_against_measurements": {"summary": "Barriers for holes were compared with 18 photoemission values from three groups, mostly of simple oxides on GaN. A change of insulator within one group's values was 0.63 eV off, against 1.03 eV for predicting no change, but among the metal oxides alone it was hardly better than predicting no change. Barriers for electrons failed the same check (1.6 eV off, no better than no change), and oxynitrides, the interface's own dipole and the other properties are unchecked.", "properties": {"barrier for holes": {"bar": "missed, with an error in a change of 0.63 eV, where 0.5 was allowed and predicting no change gives 1.03", "least_change_taken_as_resolved": "0.65 eV"}}, "failed": {"barrier for electrons": "an error in a change of 1.63 eV, against a bar of 0.50 and 1.60 for predicting no change"}}, "known_limit": "Against 12 measured cases on GaN and SiC, ten of this method's conduction edges were within about 0.8 eV, as often high as low. MgO's was about 3 eV too low, and that of an oxide of Al and Ti 1.5 eV too high. So a change in the barrier for electrons between insulators was no better than predicting none.", "caveats": ["By our own rule, a cell is partly crystallised if its cations' strongest Bragg peak is over half a perfect crystal's. Glassy ones have 0.15 to 0.4 of it, and some lie between.", "The hybrid's gaps of these glasses can miss those of real films by about 2 eV either way. Silica's is 9.9 eV against a measured 8.9 (Afanas'ev and Stesmans, 2000), and MgO's barriers on GaN are 2.3 eV for holes and 0.1 for electrons, against a measured 1.2 and 2.8 (Supardan and colleagues, 2019)."], "quench_ps": 14.1, "partly_crystallised": false, "density_g_cm3": 6.519, "optical_permittivity_zz": 3.505, "gap_ev": {"r2scan": 4.576, "hse06": 5.682, "dielectric_dependent_pbe0": 6.777, "dielectric_dependent_pbe0_with_vibrations": 6.421}, "cations": {"Al": {"anions_around": 4.6, "median_bond_angstrom": 1.815}, "Hf": {"anions_around": 6.35, "median_bond_angstrom": 2.115}}, "largest_force_left_ev_angstrom": 0.037, "structure_from_learned_potential": {"lattice_angstrom": [[11.036, 0.0, 0.0], [0.0, 11.036, 0.0], [0.0, 0.0, 11.036]], "sites_fractional": [["O", 0.7897, 0.9467, 0.4984], ["Al", 0.3722, 0.7239, 0.5719], ["O", 0.2837, 0.335, 0.6188], ["O", 0.3366, 0.0186, 0.5302], ["Al", 0.2966, 0.623, 0.3281], ["O", 0.9451, 0.7298, 0.4092], ["Al", 0.583, 0.5621, 0.7126], ["O", 0.4333, 0.1219, 0.056], ["O", 0.0839, 0.3638, 0.706], ["Hf", 0.9941, 0.028, 0.1687], ["O", 0.9115, 0.0365, 0.7267], ["Hf", 0.6039, 0.2804, 0.703], ["O", 0.1834, 0.1286, 0.6639], ["Hf", 0.0822, 0.4741, 0.867], ["O", 0.6727, 0.5755, 0.8419], ["O", 0.9952, 0.4626, 0.0376], ["O", 0.8074, 0.8471, 0.8854], ["Hf", 0.6558, 0.6734, 0.2526], ["Al", 0.1458, 0.2095, 0.0468], ["O", 0.6423, 0.5259, 0.136], ["O", 0.1946, 0.1858, 0.3542], ["Al", 0.4669, 0.8825, 0.3595], ["Al", 0.6426, 0.6008, 0.9941], ["O", 0.2747, 0.8251, 0.0951], ["Hf", 0.4953, 0.4377, 0.2058], ["O", 0.7088, 0.1944, 0.3859], ["O", 0.7717, 0.0671, 0.9598], ["O", 0.0441, 0.6704, 0.8848], ["Al", 0.4082, 0.3718, 0.8994], ["Hf", 0.524, 0.0131, 0.5763], ["O", 0.126, 0.2824, 0.9061], ["O", 0.5321, 0.2435, 0.2188], ["Hf", 0.1329, 0.8335, 0.9605], ["O", 0.5908, 0.4076, 0.3654], ["O", 0.6141, 0.7487, 0.0745], ["Hf", 0.6271, 0.2075, 0.0495], ["O", 0.4406, 0.6431, 0.6976], ["Hf", 0.4257, 0.0728, 0.8875], ["O", 0.7643, 0.3105, 0.0771], ["Hf", 0.7262, 0.0139, 0.3166], ["O", 0.0108, 0.5247, 0.551], ["Al", 0.687, 0.483, 0.4637], ["Hf", 0.2903, 0.1876, 0.5064], ["O", 0.089, 0.8973, 0.2693], ["O", 0.6268, 0.4537, 0.6033], ["O", 0.4956, 0.2095, 0.55], ["O", 0.775, 0.3056, 0.7271], ["Hf", 0.3518, 0.1501, 0.2098], ["Hf", 0.1901, 0.4805, 0.5712], ["O", 0.4917, 0.6214, 0.2818], ["O", 0.3188, 0.483, 0.2494], ["O", 0.5308, 0.9248, 0.9531], ["O", 0.6495, 0.0517, 0.1539], ["Al", 0.345, 0.6086, 0.8277], ["O", 0.8363, 0.91, 0.1818], ["O", 0.1846, 0.0685, 0.1264], ["O", 0.1858, 0.5888, 0.7239], ["O", 0.4703, 0.6183, 0.9511], ["O", 0.3135, 0.595, 0.4891], ["O", 0.0037, 0.9692, 0.9866], ["O", 0.1293, 0.6315, 0.3061], ["O", 0.37, 0.9828, 0.2695], ["O", 0.3288, 0.7814, 0.3305], ["Al", 0.913, 0.3384, 0.116], ["O", 0.9056, 0.207, 0.5371], ["O", 0.2964, 0.7516, 0.8811], ["Al", 0.5538, 0.2465, 0.3868], ["Hf", 0.8327, 0.6711, 0.8109], ["Al", 0.0187, 0.747, 0.2645], ["O", 0.5738, 0.1938, 0.8662], ["O", 0.9181, 0.5019, 0.7823], ["O", 0.1396, 0.4155, 0.4029], ["O", 0.7201, 0.634, 0.4221], ["O", 0.3433, 0.2352, 0.8367], ["O", 0.0388, 0.742, 0.0998], ["Al", 0.8261, 0.0792, 0.6064], ["Hf", 0.9831, 0.5199, 0.3684], ["Al", 0.0993, 0.7297, 0.7103], ["Hf", 0.4302, 0.7857, 0.0069], ["O", 0.4828, 0.8299, 0.5157], ["O", 0.2607, 0.9931, 0.8888], ["O", 0.2799, 0.4741, 0.8926], ["O", 0.432, 0.9739, 0.7301], ["O", 0.9313, 0.3596, 0.2755], ["O", 0.9955, 0.2031, 0.0969], ["O", 0.7139, 0.6866, 0.6602], ["O", 0.233, 0.794, 0.6179], ["O", 0.4932, 0.365, 0.0331], ["Al", 0.2008, 0.2568, 0.7592], ["Al", 0.246, 0.8879, 0.239], ["Al", 0.8862, 0.9916, 0.8706], ["Hf", 0.244, 0.961, 0.7037], ["O", 0.6163, 0.8453, 0.2971], ["O", 0.6692, 0.0973, 0.6484], ["O", 0.8947, 0.1062, 0.3015], ["O", 0.832, 0.4142, 0.4661], ["O", 0.1, 0.8728, 0.782], ["O", 0.8962, 0.6138, 0.2265], ["Al", 0.943, 0.6154, 0.0714], ["Al", 0.862, 0.2497, 0.3832], ["O", 0.3829, 0.2806, 0.3619], ["O", 0.5506, 0.0318, 0.3965], ["Al", 0.2345, 0.3473, 0.2957], ["Hf", 0.9092, 0.376, 0.6381], ["Hf", 0.7103, 0.9157, 0.0374], ["Hf", 0.8214, 0.7655, 0.5308], ["O", 0.2435, 0.2929, 0.1432], ["O", 0.9436, 0.7377, 0.6639], ["O", 0.5022, 0.4203, 0.7805], ["O", 0.8091, 0.6363, 0.9956]]}, "structure_after_r2scan": {"lattice_angstrom": [[10.633, -0.107, -0.036], [-0.107, 11.096, 0.161], [-0.036, 0.161, 11.294]], "sites_fractional": [["O", 0.7933, 0.947, 0.5016], ["Al", 0.3739, 0.7247, 0.5767], ["O", 0.2823, 0.3332, 0.6177], ["O", 0.3259, 0.0195, 0.5327], ["Al", 0.3098, 0.6178, 0.3291], ["O", 0.9401, 0.7319, 0.402], ["Al", 0.5902, 0.5589, 0.7106], ["O", 0.4367, 0.1205, 0.0542], ["O", 0.0779, 0.3664, 0.7042], ["Hf", 0.9968, 0.0303, 0.167], ["O", 0.9166, 0.0397, 0.728], ["Hf", 0.6058, 0.2749, 0.7035], ["O", 0.1764, 0.1292, 0.6694], ["Hf", 0.0759, 0.474, 0.8634], ["O", 0.6693, 0.5797, 0.8447], ["O", 0.9979, 0.4655, 0.0382], ["O", 0.8041, 0.852, 0.8854], ["Hf", 0.6603, 0.6736, 0.2531], ["Al", 0.1437, 0.2169, 0.0431], ["O", 0.6441, 0.5284, 0.1395], ["O", 0.1662, 0.1931, 0.3649], ["Al", 0.4682, 0.8851, 0.3635], ["Al", 0.6423, 0.5995, 0.996], ["O", 0.2791, 0.828, 0.0951], ["Hf", 0.4941, 0.4324, 0.2014], ["O", 0.7134, 0.1932, 0.3798], ["O", 0.7737, 0.0713, 0.9608], ["O", 0.0407, 0.6705, 0.881], ["Al", 0.4116, 0.3698, 0.8952], ["Hf", 0.5217, 0.0159, 0.5754], ["O", 0.1176, 0.2846, 0.9026], ["O", 0.5342, 0.2435, 0.2154], ["Hf", 0.1309, 0.8365, 0.9586], ["O", 0.5811, 0.4021, 0.3676], ["O", 0.6169, 0.7499, 0.0786], ["Hf", 0.6306, 0.2062, 0.0479], ["O", 0.443, 0.6413, 0.7001], ["Hf", 0.4251, 0.0725, 0.889], ["O", 0.7631, 0.3189, 0.0798], ["Hf", 0.7296, 0.0145, 0.3178], ["O", 0.0092, 0.5331, 0.5476], ["Al", 0.6836, 0.4767, 0.4604], ["Hf", 0.2768, 0.1878, 0.5074], ["O", 0.0912, 0.8959, 0.2632], ["O", 0.649, 0.4502, 0.6081], ["O", 0.4948, 0.2084, 0.5483], ["O", 0.7825, 0.2939, 0.7349], ["Hf", 0.3514, 0.1483, 0.2029], ["Hf", 0.1917, 0.483, 0.5743], ["O", 0.4873, 0.6169, 0.2756], ["O", 0.3164, 0.4738, 0.2586], ["O", 0.5318, 0.9265, 0.9559], ["O", 0.6555, 0.0509, 0.1547], ["Al", 0.346, 0.6098, 0.8294], ["O", 0.841, 0.9056, 0.1845], ["O", 0.1861, 0.0753, 0.1181], ["O", 0.1852, 0.5884, 0.7255], ["O", 0.4697, 0.6161, 0.9566], ["O", 0.3193, 0.5991, 0.4913], ["O", 0.0033, 0.9711, 0.9868], ["O", 0.1325, 0.635, 0.3018], ["O", 0.3644, 0.985, 0.2744], ["O", 0.3367, 0.7782, 0.3314], ["Al", 0.9166, 0.3422, 0.12], ["O", 0.9086, 0.2103, 0.5368], ["O", 0.2967, 0.7502, 0.8825], ["Al", 0.552, 0.2381, 0.3838], ["Hf", 0.8325, 0.6769, 0.8109], ["Al", 0.0132, 0.7489, 0.2587], ["O", 0.5763, 0.1951, 0.8664], ["O", 0.9111, 0.5058, 0.7758], ["O", 0.1432, 0.4202, 0.4111], ["O", 0.7136, 0.6291, 0.4231], ["O", 0.339, 0.2346, 0.8389], ["O", 0.0396, 0.7414, 0.0973], ["Al", 0.8328, 0.0781, 0.6053], ["Hf", 0.9852, 0.5233, 0.3689], ["Al", 0.101, 0.7292, 0.7151], ["Hf", 0.4319, 0.7828, 0.0077], ["O", 0.484, 0.8348, 0.5194], ["O", 0.2568, 0.9893, 0.8885], ["O", 0.2809, 0.4712, 0.8885], ["O", 0.4331, 0.9842, 0.7315], ["O", 0.9441, 0.3606, 0.2741], ["O", 0.9906, 0.2054, 0.096], ["O", 0.71, 0.6836, 0.6581], ["O", 0.2349, 0.7952, 0.6248], ["O", 0.4942, 0.3642, 0.0295], ["Al", 0.1944, 0.2576, 0.7578], ["Al", 0.2507, 0.877, 0.2388], ["Al", 0.8861, 0.9973, 0.8694], ["Hf", 0.2394, 0.9634, 0.7044], ["O", 0.6189, 0.8432, 0.3035], ["O", 0.6723, 0.0968, 0.6474], ["O", 0.9029, 0.1048, 0.3024], ["O", 0.8334, 0.4104, 0.456], ["O", 0.0946, 0.8706, 0.7834], ["O", 0.8892, 0.6147, 0.2242], ["Al", 0.9438, 0.6135, 0.0726], ["Al", 0.8734, 0.2481, 0.3823], ["O", 0.3779, 0.2588, 0.3583], ["O", 0.5504, 0.0344, 0.397], ["Al", 0.2222, 0.3399, 0.2998], ["Hf", 0.8998, 0.3822, 0.6343], ["Hf", 0.7144, 0.9169, 0.0397], ["Hf", 0.8202, 0.7638, 0.5284], ["O", 0.2395, 0.2943, 0.1474], ["O", 0.9443, 0.7405, 0.6595], ["O", 0.507, 0.4168, 0.7753], ["O", 0.8102, 0.6379, 0.9925]]}, "run_times": ["r²SCAN and HSE06 on the channel's crystal in our DFT code (8 atoms): 8 s on 16 vCPUs (Intel Xeon).", "melt, quench and vibrations of the glass with PET-MAD, 6 runs (110 atoms): 1,183 to 3,055 s each on 4 vCPUs (AMD EPYC, Intel Xeon).", "r²SCAN relaxation of the glass in our DFT code, 6 runs (110 atoms): 103 to 421 s each on 16 vCPUs (AMD EPYC, Intel Xeon).", "levels of the glass in our DFT code, once with HSE06 and twice with dielectric-dependent PBE0, 6 runs (110 atoms): 289 to 497 s each on 16 vCPUs (AMD EPYC).", "melt and quench of the insulator on the channel with PET-MAD, 10 runs (279 atoms): 923 to 3,108 s each on 16 vCPUs (AMD EPYC, Intel Xeon).", "r²SCAN relaxation of the stack in our DFT code, 10 runs (375 atoms): 205 to 587 s each on 16 vCPUs (AMD EPYC, Intel Xeon)."]}